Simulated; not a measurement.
{"formula": "SrCu2O2", "space_group": "I4_1/amd", "property": "relaxed structure and ground state", "method": {"name": "PBEsol", "program": "VASP 6.6.1", "in_general": "The crystal is relaxed with density functional theory in VASP, a plane-wave PAW code, using PBEsol, a GGA functional, with spin. DFT starts from a learned potential's guess (PET-MAD or PET-OMat) where that lies near the starting structure, and from the starting structure too where the guess goes far. A few collinear magnetic orders are tried wherever a moment survives, and the relaxation keeps the starting symmetry unless such an order lowers it. All this is at 0 K, for perfectly ordered crystals, without zero-point energy, spin–orbit coupling, a Hubbard U or long-range dispersion forces. VASP gives the energies, forces and stresses, and our own optimiser moves the atoms and the cell, with the stress corrected for the finite cutoff."}, "structure": {"origin_choice": 2, "cell": {"a": 5.422, "c": 9.751}, "sites": [["Sr", "4a", 0, 0.75, 0.125], ["Cu", "8d", 0, 0, 0.5], ["O", "8e", 0, 0.25, 0.1239]], "relaxed_in": "PBEsol", "starting_structure": "a calculated one from the Materials Project", "before_relaxation": {"space_group": "I4_1/amd", "origin_choice": 2, "cell": {"a": 5.451, "c": 9.829}, "sites": [["Sr", "4a", 0, 0.75, 0.125], ["Cu", "8d", 0, 0, 0.5], ["O", "8e", 0, 0.25, 0.1248]]}}, "values": {"volume_Å3_per_atom": 14.33, "density_g_per_cm3": 5.72, "formation_energy_eV_per_atom": -1.404, "band_gap_eV": 1.73, "least_direct_gap_eV": 1.73, "magnetic_order": "none"}, "notes_on_the_results": {"notes": ["Relaxed SrCu₂O₂: space group I4_1/amd, 10 atoms in the primitive cell, 14.33 Å³ per atom, 5.72 g/cm³", "Neighbours: Sr has 6 O (2 at 2.43 and 4 at 2.71 Å) [SrO₆ octahedron, uneven bonds]. Cu has 2 O at 1.83 Å (180° apart) and 2 Cu at 2.71 Å. O has 2 Cu at 1.83 Å (96° apart) and 3 Sr (1 at 2.43 and 2 at 2.71 Å). The shortest Sr–Cu distance is 3.27 Å and Sr–Sr 3.65 Å.", "Formation energy: −1.404 eV per atom, from fcc Sr (space group Fm-3m), fcc Cu (space group Fm-3m) and O₂ molecules.", "Magnetism: no moments survive from a start with parallel spins.", "Band gap (PBEsol): 1.73 eV, direct, at Γ."]}, "run_times": {"this_calculation": ["VASP, PBEsol single point, 2 runs (10 atoms): 26 s (32 k-points, spin-polarised, light settings) and 46 s (147 k-points) on 16 vCPUs.", "The learned potential PET-OMat, finite-difference Hessian to precondition DFT's relaxation (10 atoms): 8 s on 4 vCPUs (AMD EPYC).", "VASP, PBEsol relaxation (10 atoms, 32 k-points, 3 steps): 63 s on 16 vCPUs (AMD EPYC).", "VASP, PBEsol single point with band energies (10 atoms, 75 k-points, bands at 64 k-points): 40 s on 16 vCPUs (Intel Xeon).", "Together these used 47 vCPU-minutes."]}}